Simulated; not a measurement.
{"formula": "Y5ZrAg4", "space_group": "P4/mmm", "property": "orbital make-up of the electronic states", "method": {"name": "r²SCAN, with Löwdin's projections of the states", "program": "our DFT code", "known_error": "In our tests on 61 crystals, our DFT code and VASP agreed within 0.05 eV on a centre and 1 point on a share nine times in ten, but another choice of orbitals often changes a share by 10 to 60% of itself, and typically moves a centre by 0.1 eV, or by 0.3 for an early metal's d and 0.7 for a metal's p."}, "notes": ["Our DFT code projects the states on free atoms' orbitals, made orthogonal by Löwdin's method, and our own script averages over energy, so counts and shares are approximate.", "A shell's centre is the mean energy of the middle 80% of its filled states, over all its element's atoms, and its marks are the means around their 10% and 90% points. Its count includes its share of the bonds, so a formally empty shell has one too.", "Energies are from the Fermi level, and states are counted down to −12 eV, or −17 for Y 4d and Zr 4d. A shell may have gaps between its marks, so its centre is a mean and needn't be a level. Weight in a distant band can pull a mark far out, and the centre too.", "Densities of states are of both spins, and are converged to about 5%, except beside narrow peaks and in dips. Those at the Fermi level are averaged over about 0.1 eV, so beside a steep edge they take in its tail.", "The rest of the states lies in shells that aren't named, such as most elements' outer s, or in no orbital, as between the atoms. Most metals' empty p shells aren't projected on, so their neighbours' counts and shares take in part of that weight.", "The d shell of Y is wide enough to take in part of the neighbours' states, so its weight in the filled states and at the Fermi level can be too high."], "caution": "The crystal's structure or ground state is in some doubt; see the notes after the results.", "values": {"filled_shells": {"Y 4d": {"electrons_per_atom": 2.1, "centre_eV": -1.67, "lower_mark_eV": -5.0, "upper_mark_eV": -0.3}, "Zr 4d": {"electrons_per_atom": 3.1, "centre_eV": -0.9, "lower_mark_eV": -1.9, "upper_mark_eV": -0.3}, "Ag 4d": {"electrons_per_atom": 9.7, "centre_eV": -5.26, "lower_mark_eV": -5.6, "upper_mark_eV": -4.8}}, "states_at_the_fermi_level_per_eV_per_atom": 0.71, "mean_states_per_eV_per_atom_in_ranges_from_the_fermi_level": {"−1.5 to 0 eV": 0.76, "−0.3 to 0 eV": 0.69, "0 to 0.3 eV": 0.73, "0 to 1.5 eV": 0.91}, "shares_at_the_fermi_level_percent": {"Y 4d": 57, "Zr 4d": 16, "Ag 4d": 3, "the rest": 24}, "states_at_the_fermi_level_per_eV_per_atom_of_its_element": {"Y 4d": 0.81, "Zr 4d": 1.14, "Ag 4d": 0.051}}, "structure": {"cell": {"a": 3.579, "c": 19.258}, "sites": [["Y", "1a", 0, 0, 0], ["Y", "2g", 0, 0, 0.1912], ["Y", "2g", 0, 0, 0.3839], ["Zr", "1d", 0.5, 0.5, 0.5], ["Ag", "2h", 0.5, 0.5, 0.0948], ["Ag", "2h", 0.5, 0.5, 0.2878]], "relaxed_in": "r²SCAN", "starting_structure": "a calculated one from the Alexandria database"}, "ground_state": {"method": "r²SCAN", "program": "our DFT code", "energy_above_hull_meV_per_atom": 39, "magnetic_order": "antiferromagnetic"}, "notes_on_the_results": {"notes": ["Within 1.5 eV of the Fermi level the density of states, per eV and atom and averaged over about 0.1 eV, is highest (1.79) at +0.60 eV. It stays above half of that from +0.33 to +0.83 eV. Within 1.5 eV of the Fermi level it is lowest (0.44) at +1.10 eV.", "The remaining notes are on the crystal's structure and ground state.", "Only some starts reach its moments, and DFT often gives such a metal moments that the real one lacks, so this one's may not be real."]}, "run_times": {"this_property": ["Our DFT code, r²SCAN single point with density of states, 2 runs (20 atoms, 147 k-points, 676-point k-mesh for the density of states, spin-polarised): 72 to 89 s each on 16 vCPUs (AMD EPYC)."]}}